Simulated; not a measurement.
{"formula": "BaYZn3GaO7", "space_group": "P6_3mc", "property": "effective masses", "method": {"name": "r²SCAN without spin–orbit coupling or phonons, as the bare bands' conductivity masses, averaged over each edge's carriers at 300 K", "program": "The DFT code and BoltzTraP2 26.3.1", "known_error": "In our tests against HSE06 with spin–orbit coupling, r²SCAN's mean masses were 8% off for the electrons of 12 semiconductors and 13% off for the holes of nine, which were mostly too light."}, "notes": ["A carrier's mass is the harmonic mean over directions.", "The distance to the next band is the least at one k-point, among the states within 0.1 eV of the edge.", "Values are capped at 50 mₑ. A heavier mass is only rough, and the interpolation's noise can make it far too light.", "The remaining notes are on the crystal's structure and ground state.", "The gap in r²SCAN is typically 20 to 30% too narrow, by our tests."], "structure": {"cell": {"a": 6.336, "c": 10.304}, "sites": [["Ba", "2b", "1/3", "2/3", 0], ["Y", "2b", "1/3", "2/3", 0.3488], ["Zn", "6c", 0.1708, 0.8292, 0.6643], ["Ga", "2a", 0, 0, 0.4137], ["O", "2a", 0, 0, 0.2326], ["O", "6c", 0.1588, 0.8412, 0.4719], ["O", "6c", 0.4929, 0.5071, 0.2144]], "relaxed_in": "r²SCAN", "starting_structure": "a calculated one from the Materials Project"}, "values": {"electron_mass_mₑ": 0.34, "electron_masses_by_direction_mₑ": {"in the ab plane": 0.34, "along c": 0.35}, "electron_density_of_states_mass_mₑ": 0.34, "effective_density_of_conduction_states_at_300_K_per_cm3": 4.9e+18, "conduction_bottom_at": "Γ", "distance_to_the_next_conduction_band_eV": 1.7, "hole_mass_mₑ": 2.9, "hole_masses_by_direction_mₑ": {"in the ab plane": 2.0, "along c": "over 50"}, "hole_density_of_states_mass_mₑ": 9.1, "effective_density_of_valence_states_at_300_K_per_cm3": 6.9e+20, "valence_top_at": "Γ", "distance_to_the_next_valence_band_eV": 0.0}, "ground_state": {"method": "r²SCAN", "program": "dft", "energy_above_hull_meV_per_atom": 0, "magnetic_order": "none"}, "notes_on_the_results": {"notes": ["Holes, whose edge lies at Γ: 1.96 mₑ in the ab plane and 79 along c, with a harmonic mean of 2.91. Their density-of-states mass, with all bands and valleys, is 9.15 mₑ. Four bands meet at the edge."]}, "run_times": {"this_property": ["r²SCAN single point with band energies, 5 runs (26 atoms, 48 k-points): from 16 s (bands at 24 k-points) to 56 s (bands at 320 k-points) on 16 vCPUs (AMD EPYC), summing to 3.1 min.", "r²SCAN single point with band energies, 2 runs (26 atoms, 48 k-points): 13 s (bands at 1 k-point) and 17 s (bands at 3 k-points) on 4 vCPUs (AMD EPYC).", "BoltzTraP2, band interpolation and Boltzmann transport (26 atoms, 6 bands, 172 irreducible k-points): 10 s on 4 vCPUs (Intel Xeon).", "Together these used 53 vCPU-minutes."]}}